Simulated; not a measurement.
{"formula": "PtGeF6", "space_group": "C2/m", "property": "band gap", "method": {"name": "HSE06, without phonons or spin–orbit coupling, but for the values that name the coupling", "program": "dft", "known_error": "We have no test on such crystals, and in our tests on nine compounds of Pd, Pt or Ir without moments, none an oxide, fluoride or chloride, HSE06 missed the measured gap by 0.3 eV on average, either way."}, "notes": ["If this gap lies between the filled and the empty d levels of Pt, excitations within that shell can absorb light far below it.", "HSE06's band edges were sought on its k-mesh, at points where the ground state's bands lie at or near their edges, and where its own levels pointed to a narrower gap. So a place that symmetry doesn't fix is usually taken from those bands, and is only rough.", "The change that spin–orbit coupling makes to the gap is from HSE06 made self-consistent with it.", "Coordinates of k are in the reciprocal axes of the conventional cell."], "values": {"band_gap_eV": 3.63, "gap_type": "direct", "valence_top_at": "near k = (0, 0.46, 0.5)", "conduction_bottom_at": "near k = (0, 0.46, 0.5)", "least_direct_gap_eV": 3.63, "band_gap_with_spin_orbit_eV": 3.49, "least_direct_gap_with_spin_orbit_eV": 3.49}, "structure": {"cell": {"a": 8.929, "b": 5.308, "c": 4.56, "beta": 109.4}, "sites": [["Pt", "2a", 0, 0, 0], ["Ge", "2d", 0, 0.5, 0.5], ["F", "4i", 0.335, 0, 0.6142], ["F", "8j", 0.0959, 0.2535, 0.7921]], "relaxed_in": "r²SCAN+rVV10", "starting_structure": "a calculated one from the Alexandria database"}, "ground_state": {"method": "r²SCAN+rVV10", "program": "dft", "energy_above_hull_meV_per_atom": 48, "band_gap_eV": 2.05, "band_gap_with_spin_orbit_eV": 1.85, "magnetic_order": "none"}, "notes_on_the_results": {"notes": ["The valence bands are as high at a point near k = (0, 0.29, 0.5), to within 0.01 eV.", "The remaining notes are on the crystal's structure and ground state.", "The crystal's relaxation began in space group P-1 with 8 atoms in the primitive cell, and ended within 0.03 Å of the higher symmetry of space group C2/m."]}, "run_times": {"this_property": ["HSE06 single point with band energies, 2 runs (8 atoms): 6 s (105 k-points, bands at 8 k-points) and 10 s (48 k-points, bands at 5 k-points) on 16 vCPUs (AMD EPYC).", "HSE06+SOC single point with band energies (8 atoms, 48 k-points, bands at 5 k-points): 50 s on 16 vCPUs (AMD EPYC).", "Together these used 18 vCPU-minutes."]}}